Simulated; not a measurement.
{"formula": "ZnTiO3", "space_group": "R-3", "property": "electronic permittivity and Born charges", "method": {"name": "HSE06 perturbation theory, with the ions held, on the structure from r²SCAN", "program": "dft", "known_error": "In our tests of HSE06 on 19 crystals without moments, the electronic permittivity was typically 2% from the measured one, and at worst 35% too low."}, "notes": ["The indices and the reflectance, at normal incidence, hold well below the gap and above the vibrations, and the polarisability is by Clausius and Mossotti's relation. A single permittivity is a mean over directions, and the single index and the reflectance follow from the mean electronic permittivity. The principal indices are listed lowest first, and the birefringence is their spread.", "Tensors have x along a and y in the plane of a and b, and a Born tensor is that of the atom at its site's listed position, with a row for each direction of the field.", "The structure's stability wasn't tested in HSE06.", "The remaining notes are on the crystal's structure and ground state.", "In a wide-gap oxide of Ti, V, Nb, Ta, Mo or W, the gap in r²SCAN is typically 0 to 15% below the measured edge of absorption, by our tests."], "caution": "The crystal's structure or ground state is in some doubt; see the notes after the results.", "structure": {"cell": {"a": 5.071, "c": 13.872}, "sites": [["Zn", "6c", 0, 0, 0.1393], ["Ti", "6c", 0, 0, 0.3541], ["O", "18f", 0.0164, 0.3702, 0.9209]], "relaxed_in": "r²SCAN", "starting_structure": "a calculated one from the Materials Project"}, "values": {"electronic_permittivity": 4.76, "refractive_index": 2.18, "principal_refractive_indices": [2.05, 2.246, 2.246], "birefringence": 0.197, "reflectance_below_the_gap": 0.138, "electronic_polarisability_Å3_per_formula_unit": 6.84, "electronic_permittivity_tensor": [[5.05, 0, 0], [0, 5.05, 0], [0, 0, 4.2]], "born_charges_e": [{"site": "Zn", "mean": 2.63, "tensor": [[2.53, 0.02, 0], [-0.02, 2.53, 0], [0, 0, 2.84]]}, {"site": "Ti", "mean": 4.99, "tensor": [[5.73, 0.03, 0], [-0.03, 5.73, 0], [0, 0, 3.51]]}, {"site": "O", "mean": -2.54, "tensor": [[-3.43, -0.54, 0.64], [-0.5, -2.07, -0.37], [0.58, -0.37, -2.12]]}]}, "ground_state": {"method": "r²SCAN", "program": "dft", "energy_above_hull_meV_per_atom": 9, "magnetic_order": "none"}, "notes_on_the_results": {"notes": ["The remaining notes are on the crystal's structure and ground state.", "Only estimates put some other structures of this formula higher, so one may still be lower. They rest partly on a stored DFT result in the DFT code's r²SCAN, and partly on structures that a learned potential relaxed, and DFT didn't."]}, "run_times": {"this_property": ["HSE06 single point (10 atoms, 3×3×3 k-mesh): 16 s on 16 vCPUs (Intel Xeon).", "HSE06 DFPT permittivity and Born charges with their ground state (10 atoms, 3×3×3 k-mesh): 74 s on 16 vCPUs (AMD EPYC).", "Together these used 24 vCPU-minutes."]}}